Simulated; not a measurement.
{"material": "amorphous Y₂O₃ on Ga₂AsP", "family": "amorphous insulators on silicon, germanium and other cubic channels", "design": {"channel": "Ga2AsP", "host": "Y", "guest": null, "share": 0.4, "nitrogen": 0}, "what": "one periodic stack of amorphous Y₂O₃ and Ga₂AsP(001), with two interfaces", "formula": "Ga48Y48As20O84P20", "method": "A stack is periodic, with two abrupt interfaces on Ga₂AsP(001), and has no native oxide, interlayer, hydrogen or fixed charge. Both of the channel's faces end in Ga. The insulator has just enough extra anions to take the electrons of the faces' cut bonds. The channel is an unstrained, ordered cell of eight atoms, and not a random alloy. The insulator was melted and quenched between the faces by the learned potential PET-MAD, with every mass set to 25 u, under restraints that keep the channel whole, its back bonds free of anions, the anions apart and the film unpolarised. Then r²SCAN relaxed it for up to about eight steps at one k-point, with the channel's inner planes held, and lined up the two sides by the potentials at their atoms. The insulator's edges are medians over 6 cells of the glass alone, which PET-MAD quenched and r²SCAN relaxed. They are from PBE0 with 1/ε∞ of exact exchange, in one snapshot of PET-MAD's zero-point and 300 K vibrations. The channel's edges are HSE06's at r²SCAN's lattice, with the valence edge raised as spin–orbit coupling raises r²SCAN's. The code is our DFT code, but for the channel's lattice and spin–orbit shift and the glass's ε∞, which are VASP's.", "check_against_measurements": {"summary": "This method failed its check, against internal photoemission from one group on 12 channels and photoemission from seven groups on silicon. Between channels, a change in the insulator's conduction edge over the channel's valence edge was 0.68 eV off (root mean square), where 0.5 was allowed and predicting no change gives 0.70. A change of insulator was 0.69 eV off for electrons, against 0.64, and 0.87 for holes, against 0.92. Without silica, both were about twice as far off as predicting no change. Against internal photoemission, the conduction edges of insulators other than silica lay 0.5 eV too low on silicon, on average, and 0.5 eV too high on germanium. Barriers for holes were 0.7 eV too high on average, and Al₂O₃'s and HfO₂'s on silicon 0.9 to 2.3 eV too high. Nine of the alloy channels weren't compared, SiGe among them. The channel's gap, which the barrier for electrons subtracts, is unchecked, as are the density, the permittivity and the bonds.", "properties": {}}, "caveats": ["The potential feels no long-range field, and it sets where the ions near the interface end up, and so the interface's dipole. Melting eight pairs again in r²SCAN moved their mean barriers by up to 0.7 eV, and the standard errors leave that out.", "A stack has a gap if r²SCAN gives it over 0.3 eV at its one k-point. The others are averaged in, and the mean is unsound if they are the majority.", "By our own rule, a cell is partly crystallised if its cations' strongest Bragg peak is over half a perfect crystal's. Glassy ones have 0.15 to 0.4 of it, and some lie between.", "The hybrid's gaps of these glasses can miss those of real films by about 2 eV either way. Silica's is 9.9 eV against a measured 8.9 (Afanas'ev and Stesmans, 2000)."], "this_stack": {"electron_barrier_ev": 1.012, "hole_barrier_ev": 2.636, "r2scan_gap_at_one_k_point_ev": 1.906}, "mean_of_all_stacks": {"electron_barrier_ev": 1.359, "hole_barrier_ev": 2.289, "percent_with_a_gap": 100.0}, "partly_crystallised": false, "strongest_bragg_peak_of_the_cations": 0.3, "mean_atom_of_the_channel_faces": {"bonds_to_insulator_anions": 1.938, "bonds_to_insulator_cations": 0.0, "bonds_along_the_face": 0.0, "share_with_under_four_bonds": 0.062}, "largest_force_left_ev_angstrom": 0.065, "quench_ps": 13.8, "structure_from_learned_potential": {"lattice_angstrom": [[11.115, 0.0, 0.0], [0.0, 11.115, 0.0], [0.0, 0.0, 32.91]], "sites_fractional": [["Ga", 0.035, 0.992, 0.4267], ["Ga", 0.2001, 0.2525, 0.4212], ["Ga", 0.0076, 0.5591, 0.4313], ["Ga", 0.2339, 0.7198, 0.4081], ["Ga", 0.4856, 0.0429, 0.4207], ["Ga", 0.7364, 0.2325, 0.4236], ["Ga", 0.544, 0.5001, 0.4248], ["Ga", 0.7098, 0.744, 0.4285], ["P", 0.0977, 0.3919, 0.3824], ["As", 0.3581, 0.1523, 0.3778], ["P", 0.1327, 0.8747, 0.3769], ["As", 0.395, 0.6116, 0.3803], ["P", 0.6397, 0.3717, 0.3787], ["As", 0.8821, 0.1116, 0.386], ["P", 0.6052, 0.8829, 0.3841], ["As", 0.8681, 0.648, 0.3831], ["Ga", 0.9969, 0.2482, 0.3398], ["Ga", 0.2522, 0.0062, 0.3365], ["Ga", 0.0026, 0.7511, 0.3367], ["Ga", 0.2417, 0.4945, 0.3393], ["Ga", 0.5081, 0.2552, 0.3371], ["Ga", 0.7438, 0.9973, 0.3412], ["Ga", 0.5052, 0.7531, 0.3377], ["Ga", 0.7549, 0.5062, 0.3387], ["P", 0.125, 0.125, 0.2955], ["As", 0.375, 0.375, 0.2955], ["P", 0.125, 0.625, 0.2955], ["As", 0.375, 0.875, 0.2955], ["P", 0.625, 0.125, 0.2955], ["As", 0.875, 0.375, 0.2955], ["P", 0.625, 0.625, 0.2955], ["As", 0.875, 0.875, 0.2955], ["Ga", 0.0044, 0.0, 0.2533], ["Ga", 0.2456, 0.25, 0.2533], ["Ga", 0.0044, 0.5, 0.2533], ["Ga", 0.2456, 0.75, 0.2533], ["Ga", 0.5044, 0.0, 0.2533], ["Ga", 0.7456, 0.25, 0.2533], ["Ga", 0.5044, 0.5, 0.2533], ["Ga", 0.7456, 0.75, 0.2533], ["P", 0.125, 0.375, 0.2111], ["As", 0.375, 0.125, 0.2111], ["P", 0.125, 0.875, 0.2111], ["As", 0.375, 0.625, 0.2111], ["P", 0.625, 0.375, 0.2111], ["As", 0.875, 0.125, 0.2111], ["P", 0.625, 0.875, 0.2111], ["As", 0.875, 0.625, 0.2111], ["Ga", 0.0044, 0.25, 0.1689], ["Ga", 0.2456, 0.0, 0.1689], ["Ga", 0.0044, 0.75, 0.1689], ["Ga", 0.2456, 0.5, 0.1689], ["Ga", 0.5044, 0.25, 0.1689], ["Ga", 0.7456, 0.0, 0.1689], ["Ga", 0.5044, 0.75, 0.1689], ["Ga", 0.7456, 0.5, 0.1689], ["P", 0.125, 0.125, 0.1267], ["As", 0.375, 0.375, 0.1267], ["P", 0.125, 0.625, 0.1267], ["As", 0.375, 0.875, 0.1267], ["P", 0.625, 0.125, 0.1267], ["As", 0.875, 0.375, 0.1267], ["P", 0.625, 0.625, 0.1267], ["As", 0.875, 0.875, 0.1267], ["Ga", 0.0082, 0.9965, 0.0831], ["Ga", 0.2447, 0.2524, 0.0831], ["Ga", 0.0043, 0.503, 0.0821], ["Ga", 0.2454, 0.7477, 0.0853], ["Ga", 0.5023, 0.0058, 0.0833], ["Ga", 0.7476, 0.2476, 0.0832], ["Ga", 0.5117, 0.4955, 0.0853], ["Ga", 0.7518, 0.7444, 0.084], ["P", 0.1398, 0.3918, 0.0397], ["As", 0.3677, 0.1272, 0.0385], ["P", 0.1259, 0.8622, 0.0406], ["As", 0.3889, 0.6302, 0.0468], ["P", 0.6257, 0.374, 0.0397], ["As", 0.8872, 0.1306, 0.0409], ["P", 0.6389, 0.8825, 0.0453], ["As", 0.872, 0.6209, 0.0367], ["Ga", 0.0099, 0.2733, 0.001], ["Ga", 0.2669, 0.9644, 0.9999], ["Ga", 0.9911, 0.7581, 0.9936], ["Ga", 0.2848, 0.5138, 0.9978], ["Ga", 0.4772, 0.2792, 0.9992], ["Ga", 0.7736, 0.9846, 0.0021], ["Ga", 0.509, 0.768, 0.0074], ["Ga", 0.7649, 0.47, 0.9939], ["O", 0.7523, 0.2432, 0.8814], ["Y", 0.1087, 0.0765, 0.7554], ["Y", 0.7225, 0.9487, 0.5886], ["O", 0.1643, 0.6165, 0.4442], ["Y", 0.2856, 0.4942, 0.4879], ["Y", 0.3763, 0.6006, 0.8382], ["O", 0.7474, 0.1841, 0.7041], ["O", 0.0289, 0.7692, 0.5622], ["O", 0.7693, 0.1087, 0.6241], ["Y", 0.1256, 0.5993, 0.9067], ["Y", 0.6196, 0.6106, 0.9093], ["O", 0.8819, 0.9713, 0.5474], ["O", 0.7154, 0.9807, 0.8636], ["O", 0.4197, 0.0133, 0.4716], ["O", 0.5017, 0.6769, 0.7903], ["O", 0.7752, 0.2176, 0.7937], ["O", 0.7444, 0.94, 0.7232], ["O", 0.5535, 0.8638, 0.5556], ["O", 0.3728, 0.393, 0.9735], ["Y", 0.1136, 0.0821, 0.9122], ["Y", 0.402, 0.6564, 0.732], ["O", 0.7187, 0.4346, 0.721], ["Y", 0.5921, 0.957, 0.499], ["Y", 0.8851, 0.0507, 0.6794], ["O", 0.2477, 0.9565, 0.7857], ["O", 0.4121, 0.1332, 0.619], ["O", 0.2282, 0.23, 0.791], ["Y", 0.3694, 0.1161, 0.8232], ["Y", 0.0804, 0.594, 0.7547], ["O", 0.9872, 0.2853, 0.631], ["Y", 0.6038, 0.8347, 0.8296], ["O", 0.2041, 0.3565, 0.7015], ["O", 0.9844, 0.4884, 0.875], ["O", 0.2605, 0.617, 0.9534], ["Y", 0.3869, 0.9782, 0.7373], ["O", 0.6038, 0.439, 0.5376], ["Y", 0.0781, 0.3538, 0.5739], ["O", 0.0009, 0.7166, 0.9388], ["O", 0.7726, 0.2985, 0.4748], ["O", 0.763, 0.7164, 0.8823], ["Y", 0.1924, 0.6647, 0.5712], ["O", 0.2352, 0.3112, 0.471], ["Y", 0.5603, 0.2765, 0.4993], ["Y", 0.1704, 0.8691, 0.6749], ["Y", 0.5796, 0.1367, 0.6568], ["O", 0.5039, 0.2703, 0.786], ["O", 0.5151, 0.9908, 0.7939], ["Y", 0.1449, 0.2056, 0.6623], ["O", 0.482, 0.2089, 0.8683], ["O", 0.6724, 0.1085, 0.5311], ["O", 0.9975, 0.1841, 0.7138], ["O", 0.9277, 0.5864, 0.4787], ["O", 0.1577, 0.4932, 0.5367], ["O", 0.1387, 0.1106, 0.4438], ["O", 0.7384, 0.4949, 0.815], ["Y", 0.8612, 0.3179, 0.7412], ["Y", 0.3446, 0.353, 0.7496], ["O", 0.4019, 0.877, 0.9856], ["O", 0.2042, 0.6642, 0.7044], ["Y", 0.7054, 0.5977, 0.7573], ["O", 0.0896, 0.5659, 0.6177], ["O", 0.5243, 0.2318, 0.9488], ["O", 0.367, 0.6302, 0.5313], ["Y", 0.5983, 0.4842, 0.6677], ["O", 0.4831, 0.7446, 0.8752], ["Y", 0.3548, 0.7863, 0.9282], ["O", 0.8723, 0.3429, 0.5536], ["O", 0.7688, 0.5098, 0.6302], ["O", 0.2307, 0.7278, 0.8709], ["Y", 0.9041, 0.784, 0.5083], ["Y", 0.2479, 0.4989, 0.659], ["O", 0.7556, 0.7567, 0.7988], ["O", 0.5976, 0.6545, 0.7041], ["O", 0.0003, 0.902, 0.4696], ["Y", 0.0744, 0.971, 0.5735], ["O", 0.3989, 0.243, 0.5331], ["Y", 0.8696, 0.1006, 0.842], ["O", 0.4179, 0.4794, 0.7025], ["Y", 0.6246, 0.1184, 0.9083], ["Y", 0.1329, 0.8832, 0.8358], ["O", 0.4442, 0.5273, 0.6142], ["Y", 0.6398, 0.1193, 0.7565], ["Y", 0.6394, 0.8294, 0.6806], ["O", 0.2818, 0.5262, 0.7808], ["O", 0.8894, 0.3689, 0.9806], ["Y", 0.787, 0.4844, 0.5114], ["O", 0.2368, 0.3361, 0.6163], ["O", 0.4639, 0.4176, 0.4633], ["O", 0.2514, 0.4463, 0.8728], ["O", 0.6093, 0.1376, 0.4443], ["O", 0.0305, 0.7234, 0.8061], ["O", 0.9845, 0.9617, 0.8827], ["O", 0.2317, 0.0449, 0.7021], ["Y", 0.8004, 0.3159, 0.6163], ["O", 0.0677, 0.1671, 0.5412], ["O", 0.0059, 0.4264, 0.7796], ["Y", 0.6321, 0.3371, 0.832], ["O", 0.8897, 0.8832, 0.9813], ["O", 0.7852, 0.6493, 0.5505], ["O", 0.5124, 0.4761, 0.8718], ["O", 0.2393, 0.0408, 0.8646], ["O", 0.731, 0.8352, 0.4746], ["O", 0.7913, 0.8138, 0.634], ["Y", 0.2547, 0.1292, 0.5038], ["Y", 0.4226, 0.3147, 0.5939], ["O", 0.4899, 0.1272, 0.7151], ["O", 0.5315, 0.7005, 0.9572], ["Y", 0.1115, 0.3598, 0.8311], ["O", 0.6511, 0.601, 0.4502], ["O", 0.8953, 0.6517, 0.7382], ["O", 0.0153, 0.9197, 0.7149], ["O", 0.7336, 0.4808, 0.9387], ["O", 0.7204, 0.0055, 0.9498], ["O", 0.2168, 0.953, 0.9468], ["O", 0.0517, 0.2344, 0.9483], ["O", 0.2511, 0.8246, 0.6151], ["Y", 0.4043, 0.3519, 0.9076], ["Y", 0.8965, 0.3455, 0.9136], ["O", 0.4214, 0.8304, 0.7011], ["Y", 0.8698, 0.1603, 0.5213], ["Y", 0.8951, 0.8404, 0.7602], ["Y", 0.8859, 0.6527, 0.6087], ["O", 0.981, 0.9928, 0.7983], ["O", 0.5959, 0.3148, 0.6309], ["Y", 0.8718, 0.6195, 0.8371], ["Y", 0.5342, 0.612, 0.5607], ["Y", 0.8427, 0.8684, 0.916], ["O", 0.0617, 0.0161, 0.6378], ["Y", 0.3972, 0.9491, 0.5941], ["O", 0.2565, 0.99, 0.5495], ["O", 0.0096, 0.2254, 0.8649], ["O", 0.5697, 0.9475, 0.6349]]}, "structure_after_r2scan": {"lattice_angstrom": [[11.115, 0.0, 0.0], [0.0, 11.115, 0.0], [0.0, 0.0, 32.91]], "sites_fractional": [["Ga", 0.0243, 0.9951, 0.4259], ["Ga", 0.2047, 0.2406, 0.4222], ["Ga", 0.0106, 0.5455, 0.4296], ["Ga", 0.2332, 0.7148, 0.41], ["Ga", 0.4889, 0.0352, 0.42], ["Ga", 0.736, 0.2279, 0.4226], ["Ga", 0.5406, 0.4904, 0.4249], ["Ga", 0.7088, 0.7339, 0.4276], ["P", 0.1025, 0.3845, 0.3836], ["As", 0.3592, 0.146, 0.3778], ["P", 0.1273, 0.8688, 0.3793], ["As", 0.3939, 0.6093, 0.3808], ["P", 0.638, 0.3675, 0.378], ["As", 0.881, 0.113, 0.3835], ["P", 0.6077, 0.878, 0.3839], ["As", 0.8691, 0.6416, 0.383], ["Ga", 0.9983, 0.2484, 0.3391], ["Ga", 0.248, 0.0015, 0.3375], ["Ga", 0.0007, 0.7484, 0.3368], ["Ga", 0.241, 0.4938, 0.3396], ["Ga", 0.5063, 0.2526, 0.3369], ["Ga", 0.7424, 0.9954, 0.3405], ["Ga", 0.5044, 0.7512, 0.3378], ["Ga", 0.7524, 0.5038, 0.3386], ["P", 0.125, 0.125, 0.2955], ["As", 0.375, 0.375, 0.2955], ["P", 0.125, 0.625, 0.2955], ["As", 0.375, 0.875, 0.2955], ["P", 0.625, 0.125, 0.2955], ["As", 0.875, 0.375, 0.2955], ["P", 0.625, 0.625, 0.2955], ["As", 0.875, 0.875, 0.2955], ["Ga", 0.0044, 0.0, 0.2533], ["Ga", 0.2456, 0.25, 0.2533], ["Ga", 0.0044, 0.5, 0.2533], ["Ga", 0.2456, 0.75, 0.2533], ["Ga", 0.5044, 0.0, 0.2533], ["Ga", 0.7456, 0.25, 0.2533], ["Ga", 0.5044, 0.5, 0.2533], ["Ga", 0.7456, 0.75, 0.2533], ["P", 0.125, 0.375, 0.2111], ["As", 0.375, 0.125, 0.2111], ["P", 0.125, 0.875, 0.2111], ["As", 0.375, 0.625, 0.2111], ["P", 0.625, 0.375, 0.2111], ["As", 0.875, 0.125, 0.2111], ["P", 0.625, 0.875, 0.2111], ["As", 0.875, 0.625, 0.2111], ["Ga", 0.0044, 0.25, 0.1689], ["Ga", 0.2456, 0.0, 0.1689], ["Ga", 0.0044, 0.75, 0.1689], ["Ga", 0.2456, 0.5, 0.1689], ["Ga", 0.5044, 0.25, 0.1689], ["Ga", 0.7456, 0.0, 0.1689], ["Ga", 0.5044, 0.75, 0.1689], ["Ga", 0.7456, 0.5, 0.1689], ["P", 0.125, 0.125, 0.1267], ["As", 0.375, 0.375, 0.1267], ["P", 0.125, 0.625, 0.1267], ["As", 0.375, 0.875, 0.1267], ["P", 0.625, 0.125, 0.1267], ["As", 0.875, 0.375, 0.1267], ["P", 0.625, 0.625, 0.1267], ["As", 0.875, 0.875, 0.1267], ["Ga", 0.0079, 0.9965, 0.0831], ["Ga", 0.2456, 0.2502, 0.0833], ["Ga", 0.004, 0.5024, 0.0821], ["Ga", 0.2455, 0.7466, 0.0854], ["Ga", 0.5026, 0.0044, 0.0834], ["Ga", 0.7471, 0.247, 0.0833], ["Ga", 0.5116, 0.4954, 0.0851], ["Ga", 0.7513, 0.7437, 0.0842], ["P", 0.1388, 0.3883, 0.0403], ["As", 0.3665, 0.1228, 0.0386], ["P", 0.1239, 0.8598, 0.0411], ["As", 0.387, 0.6285, 0.0464], ["P", 0.6248, 0.3713, 0.0398], ["As", 0.8843, 0.1289, 0.0407], ["P", 0.6369, 0.8793, 0.0454], ["As", 0.8693, 0.6191, 0.0369], ["Ga", 0.0078, 0.2708, 0.0013], ["Ga", 0.2664, 0.9583, 0.0], ["Ga", 0.9886, 0.756, 0.9937], ["Ga", 0.2816, 0.5079, 0.9985], ["Ga", 0.4756, 0.275, 0.9996], ["Ga", 0.7722, 0.9805, 0.0022], ["Ga", 0.5073, 0.7649, 0.0064], ["Ga", 0.7638, 0.466, 0.9938], ["O", 0.7393, 0.2282, 0.8826], ["Y", 0.0982, 0.0605, 0.7564], ["Y", 0.7246, 0.9309, 0.5871], ["O", 0.1648, 0.6075, 0.445], ["Y", 0.2889, 0.4783, 0.4872], ["Y", 0.3627, 0.5862, 0.8388], ["O", 0.7381, 0.1602, 0.7071], ["O", 0.0397, 0.7412, 0.5568], ["O", 0.7657, 0.0873, 0.625], ["Y", 0.1139, 0.5861, 0.9078], ["Y", 0.6083, 0.5953, 0.9091], ["O", 0.8923, 0.9359, 0.5516], ["O", 0.7033, 0.9648, 0.8647], ["O", 0.4207, 0.0024, 0.4705], ["O", 0.4871, 0.6602, 0.7898], ["O", 0.7615, 0.2033, 0.7956], ["O", 0.7501, 0.9119, 0.7196], ["O", 0.5534, 0.8447, 0.5567], ["O", 0.3702, 0.3878, 0.9742], ["Y", 0.1, 0.0664, 0.914], ["Y", 0.3843, 0.6354, 0.7314], ["O", 0.7015, 0.4163, 0.7239], ["Y", 0.5861, 0.9318, 0.4989], ["Y", 0.8818, 0.0312, 0.6799], ["O", 0.2385, 0.9445, 0.7879], ["O", 0.4221, 0.1031, 0.6178], ["O", 0.2153, 0.2154, 0.7932], ["Y", 0.3544, 0.0984, 0.8242], ["Y", 0.0631, 0.573, 0.7546], ["O", 0.9787, 0.2656, 0.6303], ["Y", 0.5928, 0.8195, 0.8303], ["O", 0.1867, 0.337, 0.7038], ["O", 0.9727, 0.4746, 0.8758], ["O", 0.2513, 0.6087, 0.9541], ["Y", 0.3745, 0.959, 0.7378], ["O", 0.6164, 0.4135, 0.5386], ["Y", 0.0765, 0.326, 0.5725], ["O", 0.9914, 0.7071, 0.9395], ["O", 0.7737, 0.2858, 0.4741], ["O", 0.7522, 0.7017, 0.8829], ["Y", 0.198, 0.6374, 0.5706], ["O", 0.2414, 0.2939, 0.4725], ["Y", 0.566, 0.2589, 0.4987], ["Y", 0.1679, 0.8442, 0.6771], ["Y", 0.5827, 0.1085, 0.658], ["O", 0.4909, 0.2526, 0.7865], ["O", 0.5045, 0.9742, 0.7947], ["Y", 0.1333, 0.1841, 0.6632], ["O", 0.4679, 0.1931, 0.8692], ["O", 0.6881, 0.0705, 0.5296], ["O", 0.9858, 0.166, 0.7149], ["O", 0.9302, 0.5756, 0.477], ["O", 0.1678, 0.4659, 0.5376], ["O", 0.1412, 0.0988, 0.4438], ["O", 0.7199, 0.4828, 0.8178], ["Y", 0.8473, 0.2983, 0.7419], ["Y", 0.3287, 0.3357, 0.7505], ["O", 0.4014, 0.874, 0.9842], ["O", 0.1828, 0.6309, 0.7039], ["Y", 0.6854, 0.5821, 0.759], ["O", 0.0861, 0.5439, 0.6164], ["O", 0.5161, 0.2213, 0.9493], ["O", 0.3726, 0.6084, 0.5318], ["Y", 0.5891, 0.4619, 0.6678], ["O", 0.4711, 0.7291, 0.8752], ["Y", 0.3445, 0.7748, 0.9287], ["O", 0.8843, 0.3511, 0.555], ["O", 0.759, 0.4939, 0.6299], ["O", 0.2186, 0.7137, 0.8717], ["Y", 0.9026, 0.7644, 0.5079], ["Y", 0.2317, 0.4733, 0.6604], ["O", 0.743, 0.7411, 0.7991], ["O", 0.5796, 0.6404, 0.704], ["O", 0.9586, 0.9447, 0.4735], ["Y", 0.0866, 0.9384, 0.5767], ["O", 0.4068, 0.2206, 0.5339], ["Y", 0.8572, 0.0854, 0.8432], ["O", 0.4036, 0.4581, 0.702], ["Y", 0.6112, 0.1028, 0.9091], ["Y", 0.1198, 0.8696, 0.8368], ["O", 0.4506, 0.5032, 0.6129], ["Y", 0.6213, 0.1094, 0.7587], ["Y", 0.6718, 0.7912, 0.6763], ["O", 0.2691, 0.509, 0.7814], ["O", 0.8952, 0.3746, 0.9804], ["Y", 0.7959, 0.4622, 0.5093], ["O", 0.2342, 0.308, 0.6184], ["O", 0.4692, 0.4041, 0.4647], ["O", 0.2382, 0.4332, 0.8742], ["O", 0.611, 0.1301, 0.4429], ["O", 0.0183, 0.7064, 0.8063], ["O", 0.9719, 0.9472, 0.8836], ["O", 0.2225, 0.0354, 0.7048], ["Y", 0.7947, 0.2989, 0.6119], ["O", 0.0698, 0.1377, 0.5414], ["O", 0.9899, 0.4085, 0.7813], ["Y", 0.619, 0.3209, 0.8335], ["O", 0.8915, 0.8837, 0.9811], ["O", 0.7872, 0.6353, 0.5475], ["O", 0.4978, 0.4603, 0.8724], ["O", 0.2258, 0.0254, 0.8663], ["O", 0.7298, 0.8181, 0.4753], ["O", 0.8091, 0.7882, 0.6297], ["Y", 0.2615, 0.1085, 0.504], ["Y", 0.4206, 0.2883, 0.5952], ["O", 0.4821, 0.1031, 0.7144], ["O", 0.526, 0.6922, 0.9567], ["Y", 0.0983, 0.3453, 0.8326], ["O", 0.6455, 0.5941, 0.4492], ["O", 0.8772, 0.6329, 0.7389], ["O", 0.0145, 0.8998, 0.7177], ["O", 0.7249, 0.4684, 0.939], ["O", 0.713, 0.995, 0.9503], ["O", 0.2095, 0.9409, 0.9478], ["O", 0.0441, 0.2235, 0.9489], ["O", 0.2364, 0.808, 0.614], ["Y", 0.3908, 0.3366, 0.9085], ["Y", 0.8856, 0.3327, 0.9142], ["O", 0.3566, 0.8079, 0.7019], ["Y", 0.8903, 0.0948, 0.5129], ["Y", 0.8878, 0.8228, 0.7612], ["Y", 0.8904, 0.6217, 0.6046], ["O", 0.969, 0.9771, 0.7998], ["O", 0.5932, 0.2905, 0.6329], ["Y", 0.8591, 0.6044, 0.8374], ["Y", 0.542, 0.5843, 0.5601], ["Y", 0.8309, 0.8546, 0.9169], ["O", 0.0595, 0.997, 0.6395], ["Y", 0.3998, 0.9204, 0.5959], ["O", 0.2658, 0.9689, 0.55], ["O", 0.9966, 0.2108, 0.8664], ["O", 0.5766, 0.9122, 0.6384]]}, "definitions": "The barrier for holes is the channel's valence edge less the insulator's, and that for electrons is the insulator's conduction edge less the channel's. By our own rule, the glass's valence edge passes over one filled level for every 20 anions, which in oxides usually puts it 0.2 to 0.7 eV under the highest, and with nitrogen can put it further. Its conduction edge passes over up to as many empty levels that are spread over fewer than ten atoms.", "run_times": ["r²SCAN and HSE06 on the channel's crystal in our DFT code (8 atoms): 49 s on 16 vCPUs (AMD EPYC).", "melt, quench and vibrations of the glass with PET-MAD, 6 runs (100 atoms): 794 to 1,457 s each on 4 vCPUs (AMD EPYC, Intel Xeon).", "r²SCAN relaxation of the glass in our DFT code, 6 runs (100 atoms): 71 to 793 s each on 16 vCPUs (AMD EPYC, Intel Xeon).", "levels of the glass in our DFT code, once with HSE06 and twice with dielectric-dependent PBE0, 6 runs (100 atoms): 268 to 374 s each on 16 vCPUs (AMD EPYC, Intel Xeon).", "melt and quench of the insulator on the channel with PET-MAD, 10 runs (220 atoms): 635 to 1,402 s each on 16 vCPUs (AMD EPYC, Intel Xeon).", "r²SCAN relaxation of the stack in our DFT code, 10 runs (220 atoms): 168 to 568 s each on 16 vCPUs (AMD EPYC, Intel Xeon)."]}